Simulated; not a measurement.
{"formula": "CaZnOS", "space_group": "P6_3mc", "property": "Seebeck coefficient against doping and temperature", "of": {"carriers": "holes"}, "method": {"name": "Boltzmann equation at a constant relaxation time, on r²SCAN's bands with spin–orbit coupling", "program": "The DFT code and BoltzTraP2 26.3.1", "known_error": "In our only tests with gaps over 1 eV in r²SCAN, on three oxides and TiCoSb, whose gaps reach 2.2 eV, it fell short of all 14 measured coefficients, typically by a third. Our checks add no k-points between the lines that a note describes, so a value can occasionally be off by several times what they show, above all where many bands cross near an edge, as in a supercell."}, "notes": ["Each mass is that of one parabolic band with as many holes and the same conductivity or Seebeck coefficient.", "The values without an axis are for grains of all orientations side by side.", "While one sign of carrier conducts, the coefficient depends on how the relaxation time changes with energy, and not on its length. The second set of values has scattering in proportion to the density of states, which in doped crystals missed measurements by more, nearly always falling short, and sometimes had the wrong sign.", "Doping only moves the Fermi level in the static crystal's bands, which is crude at 10²¹ per cm³. Phonon drag and polarons are left out, and whether the crystal can be so doped or so heated isn't calculated.", "The remaining notes are on the crystal's structure and ground state.", "The gap in r²SCAN is typically 20 to 30% too narrow, by our tests."], "caution": "Some of these results are doubtful; see the notes after them.", "values": {"net_doping_per_cm3": [1e+18, 1e+19, 1e+20, 1e+21], "seebeck_coefficient_microvolt_per_K": {"300 K": [559, 364, 185, 59], "600 K": [663, 466, 272, 113], "900 K": [724, 526, 330, 155]}, "seebeck_coefficient_with_scattering_by_density_of_states_microvolt_per_K": {"300 K": [466, 276, 126, 16], "600 K": [586, 390, 203, 53], "900 K": [647, 449, 256, 87]}, "seebeck_coefficient_by_axis_microvolt_per_K": {"a": {"300 K": [560, 365, 187, 60], "600 K": [666, 468, 275, 114], "900 K": [726, 528, 332, 155]}, "c": {"300 K": [552, 356, 172, null], "600 K": [null, null, null, null], "900 K": [null, null, null, null]}}, "conductivity_over_relaxation_time_1e18_per_ohm_m_s": {"300 K": [0.025, 0.25, 2.5, 22], "600 K": [0.024, 0.24, 2.3, 21], "900 K": [0.022, 0.21, 2.1, 19]}, "conductivity_over_relaxation_time_by_axis_1e18_per_ohm_m_s": {"a": {"300 K": [0.033, 0.33, 3.2, 30], "600 K": [0.031, 0.31, 3.1, 28], "900 K": [0.029, 0.29, 2.8, 26]}, "c": {"300 K": [0.01, 0.1, 1.0, null], "600 K": [null, null, null, null], "900 K": [null, null, null, null]}}, "fermi_level_below_the_valence_band_top_eV": {"300 K": [-0.09, -0.03, 0.04, 0.2], "600 K": [-0.25, -0.13, -0.01, 0.18], "900 K": [-0.44, -0.26, -0.08, 0.15]}, "conductivity_mass_in_electron_masses": {"300 K": [1.1, 1.1, 1.1, 1.3], "600 K": [1.2, 1.2, 1.2, 1.4], "900 K": [1.3, 1.3, 1.3, 1.5]}, "seebeck_mass_in_electron_masses": {"300 K": [1.7, 1.7, 1.8, 2.0], "600 K": [1.9, 1.9, 1.9, 2.1], "900 K": [2.0, 2.0, 2.0, 2.1]}, "highest_power_factor_over_relaxation_time_1e10_W_per_m_K2_s": {"300 K": 9.4, "600 K": 26, "900 K": 46}, "doping_at_that_power_factor_per_cm3": {"300 K": 2e+20, "600 K": 8e+20, "900 K": 1e+21}, "seebeck_coefficient_at_that_power_factor_microvolt_per_K": {"300 K": 135, "600 K": 125, "900 K": 155}, "gap_of_these_bands_eV": 3.37}, "structure": {"cell": {"a": 3.75, "c": 11.333}, "sites": [["Ca", "2b", "1/3", "2/3", 0], ["Zn", "2a", 0, 0, 0.229], ["O", "2a", 0, 0, 0.0616], ["S", "2b", "1/3", "2/3", 0.3107]], "relaxed_in": "r²SCAN", "starting_structure": "a calculated one from the Materials Project"}, "ground_state": {"method": "r²SCAN", "program": "dft", "energy_above_hull_meV_per_atom": 5, "magnetic_order": "none"}, "notes_on_the_results": {"notes": ["The bands have a gap of 3.37 eV, against a gap of 3.39 eV without spin–orbit coupling.", "Within 0.3 eV of their top, the valence bands have maxima at Γ (one valley), at Γ (one valley, 0.03 eV lower) and at A (one valley, shared by 2 bands, 0.14 eV lower). Valleys with a barrier of under 15 meV between them count as one. Where two bands cross, the interpolation can make the crossing look like a valley.", "The sums count the calculated bands' states within 1.2 eV of the band edges, with BoltzTraP2's limit on the Fermi function's argument (fd._FD_XMAX) set to 60. For the second set, our script finds the mean squared velocity at each energy in bins of 0.005 meV, on up to eight randomly shifted k-meshes.", "BoltzTraP2 interpolated the bands from 126 k-points that symmetry leaves distinct, and misses further points near the edges by about 2 meV. The crystal's lattice planes lie up to 11.3 Å apart, so each k-point near a band edge was put on a line of 16 across the zone, at right angles to those planes. As a check, the sums were repeated with lines of half as many, and with a Fourier series that is smoother from one line to the next, each time with other random shifts. That changes the given tables of Seebeck coefficients and conductivities by 4% or less, with a coefficient's size taken as at least 86 μV/K and at most 500. Any that it changes by over 5%, or doesn't give, is null, as is an axis's coefficient wherever its conductivity is. So is any mass or power factor that rests on one, or itself changes by over 10%, or whose best doping isn't settled.", "The highest power factor is sought among the dopings of 10¹⁷ to 10²¹ per cm³ that give the coefficient the carriers' own sign, and leave the Fermi level within 0.5 eV of the gap. At 900 K it is still rising at one of those limits."]}, "run_times": {"this_property": ["r²SCAN+SOC single point with band energies, 2 runs (8 atoms, 72 k-points): 11 s (bands at 27 k-points) and 18 s (bands at 42 k-points) on 16 vCPUs (AMD EPYC).", "r²SCAN+SOC single point with band energies, 2 runs (8 atoms, 72 k-points): 18 s (bands at 6 k-points) and 1.9 min (bands at 77 k-points) on 4 vCPUs.", "BoltzTraP2, band interpolation and Boltzmann transport, 3 runs (8 atoms, 16 bands): from 29 s to 32 s (both of those: 126 irreducible k-points) on 4 vCPUs (AMD EPYC), summing to 91 s.", "BoltzTraP2, band interpolation and search for valleys (8 atoms, 16 bands, 55 irreducible k-points): 3 s on 4 vCPUs (Intel Xeon).", "Together these used 23 vCPU-minutes."]}}